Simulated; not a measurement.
{"fragment": "CH2CHCH", "formula": "C3H4", "covered_by": "Si*, 12 in the cell, or 11.5 a nm²", "face": "δ-Ni₂Si(100)", "about": "Part of a network of reactions for the thermal atomic layer deposition of Ni2Si on itself. The slab was cut from the crystal at rev-vdW-DF2's lattice (a = 5.016, b = 3.715, c = 7.040 Å), and is 6.9 Å thick, with its lowest 44% of atoms held and Ni outermost. In rev-vdW-DF2 it had the lowest surface energy, by only 1 to 3%, of 57 endings of 9 low-index faces that aren't polar, each in its smallest cell, at chemical potentials midway between those of the film's equilibria with its two neighbouring solids. In rev-vdW-DF2's tests of this slab with Cl, CO and an adatom, a finer k-mesh than the energies' moved an energy of adsorption by up to 0.007 eV (0.5%), a wider cell (where the site was the same) by 0.009 eV (0.7%), and more held layers by 0.07 eV (5.0%), where the percentages are of those energies' mean size. The film is taken to be this form of the crystal, though it may grow in another, or be amorphous.", "method": "Plane-wave PAW DFT in our DFT code. rev-vdW-DF2 made the structures and vibrations, from starts that learned potentials proposed, and r²SCAN+rVV10, optB88-vdW and RPBE are single points on those structures. optB88-vdW is close kin to rev-vdW-DF2, so their agreement shows little. RPBE has no dispersion, so it binds large fragments too weakly, to the slab and to each other. A star marks what is adsorbed. Energies are electronic, with no zero-point energy unless they say so. PET-MAD ran with D3 dispersion. The slab is Ni48Si24, with its lowest 32 atoms held, in a cell of 1.05 nm² by 25 Å, with a dipole correction. Its k-mesh is 2×2 shifted for structures and 3×3 for energies, which are extrapolated from a Gaussian smearing of 0.2 eV. Each energy had a search for lower electronic states. rev-vdW-DF2's also tested for a magnet, and the other methods have spin only where it found one. In a bond or a structure the slab's atoms are marked (s) and the layer's (l), and z is from the slab's highest atom under the layer alone. Atoms count as bonded within 1.22 times the sum of their covalent radii plus 0.1 Å, and hollows of different stacking aren't told apart. Wavenumbers are with the slab held still, so by the reduced mass the stretch of a bond to one of its atoms is too low, by up to about half where that atom is much the lighter. The layer is held still too, so the stretch of a heavy atom's bond to one of its light atoms can be several times too low. The layer serves as the surface. Its atoms stay near their places in the lowest arrangement found in which all touch the slab, and none of the slab's moves by over about 1.8 Å. Each energy is taken against that layer alone. Whatever the equation names is added to the whole layer. Whether such a layer would form, or last at a process's temperature, isn't tested here.", "the_layer_alone_in_rev-vdW-DF2": {"copies_by_their_bonds": {"Si to 3 Ni and 2 Si": 4, "Si to 3 Ni and 3 Si": 2, "Si to 2 Ni": 2, "Si to 3 Ni and 1 Si": 1, "Si to 3 Ni": 1, "Si to 4 Ni and 1 Si": 1, "Si to 1 Ni": 1}, "contacts_of_bonding_length_between_copies": {"Si–Si": 13}}, "known_errors": ["Against 9 binding energies of H, O and small molecules on Ru, Rh and Ir, derived from measurements, the mean absolute error was 0.33 eV (29% of the mean size) in rev-vdW-DF2, 0.49 (43%) in r²SCAN+rVV10, 0.33 (29%) in optB88-vdW and 0.29 (25%) in RPBE. In rev-vdW-DF2, all of them were too strong. RPBE's error is mostly that of NH₃ and two alkanes, which it binds too weakly or not at all. In rev-vdW-DF2, 7 differences between them of over 0.2 eV (0.61 on average) were 25% off, and 100% had the right sign. So rev-vdW-DF2 missed our pass mark (0.2 eV and 25%, with differences under 50% off and 85% right in sign). Trends between faces are barely tested. No measured case had a halogen, a precursor or a large ligand, or was on Mo or a compound.", "That check is of clean faces. Among spectators only two values were checked, water's binding among O on Ru and CO's barrier to burning among O on Rh (with 0.44 of a layer, against the measured 0.5), and the mean absolute error was 0.18 eV (20% of the mean size) in rev-vdW-DF2, 0.33 (37%) in r²SCAN+rVV10, 0.18 (21%) in optB88-vdW and 0.27 (30%) in RPBE. These are too few for a pass.", "A lower arrangement may exist. A fragment that is no step's reactant has seldom had such a start.", "Of 161 random states and tops on covered faces, a search twice as long from another seed found one lower by over 0.1 eV for 29 (18%), by 1.12 eV at most, and only a higher one for 25. It found one for 1 of the 2 that had none.", "In 14 random cases with no spin in the narrower cells, VASP's r²SCAN+rVV10 gave the saddles' heights over their two ends within 0.008 eV of this program's on average (1.0% of their mean size), and 0.04 eV at worst."], "search": "The learned potential PET-MAD relaxed 112 starts, and then 64 changes to the lowest. Another learned potential relaxed the lowest again, with more starts. DFT relaxed 4 of the proposed structures.", "reaction": "3 CH4(g) → CH2CHCH* + 4 H2(g)", "its_energy_eV": {"covered": {"rev-vdW-DF2": 2.2, "r²SCAN+rVV10": 2.52, "optB88-vdW": 2.08, "RPBE": 3.15, "range": "1.07 eV, 43% of their mean size (0.44 eV without RPBE)", "signs": "agree"}, "clean": {"rev-vdW-DF2": 2.85, "r²SCAN+rVV10": 3.05, "optB88-vdW": 2.86, "RPBE": 3.85}}, "rise_from_the_clean_face_eV": {"rev-vdW-DF2": -0.64, "r²SCAN+rVV10": -0.53, "optB88-vdW": -0.79, "RPBE": -0.7, "range": "0.26 eV, 39% of their mean size (0.26 eV without RPBE)", "signs": "agree"}, "in_rev-vdW-DF2": {"bonded": "C to 1 Si (×2)", "bonded_on_the_clean_face": "C to 1 Ni and 1 Si; C to 1 Ni (×2)", "bonds_to_the_slab_Å": {"C1–Si(l)": [1.86], "C5–Si(l)": [1.95]}, "own_bonds_Å": {"C1–H2": 1.1, "C1–C3": 1.35, "C3–H4": 1.1, "C3–C5": 1.49, "C5–H6": 1.1, "C5–H7": 1.11}, "bader_charge_e": -1.26, "bader_charges_e": {"C1": -0.76, "H2": 0.03, "C3": -0.01, "H4": 0.03, "C5": -0.59, "H6": 0.02, "H7": 0.03}, "work_function_eV": {"the_layer_alone": 4.77, "with_it": 4.54}, "structure_Å": "C1 0.00 0.00 2.95; H2 0.66 0.72 3.46; C3 -1.30 -0.04 3.33; H4 -1.63 0.68 4.09; C5 -2.35 -0.97 2.84; H6 -3.31 -0.80 3.36; H7 -2.07 -2.03 3.00; Si(l) 0.72 -0.93 1.51; Si(l) -2.73 -0.94 0.93"}, "doubts": ["Some of these results are doubtful; see the notes after them."], "notes_on_the_results": {"doubts": ["CH2CHCH* moves an atom of the slab or the layer by 1.29 Å, so it doesn't simply lie on the face as that was cut."]}, "run_times": ["a search for a fragment's layers with the learned potential PET-MAD (97 atoms): 3,870 s on 16 vCPUs (AMD EPYC).", "anneals by molecular dynamics, and relaxations with a learned potential, and not DFT (84 atoms): 68 s on one shared H100.", "relaxations with a learned potential, and not DFT, 2 runs (84 to 91 atoms): 1 to 27 s each on one shared H100.", "rev-vdW-DF2 relaxation of a slab in our DFT code, 9 runs (84 to 91 atoms): 67 to 313 s each on 16 vCPUs (AMD EPYC, Intel Xeon).", "rev-vdW-DF2 single point on a slab in our DFT code, with a search for lower electronic states, 4 runs (84 to 91 atoms): 57 to 966 s each on 16 vCPUs (AMD EPYC, Intel Xeon).", "a search for a fragment's poses with the learned potential PET-MAD (91 atoms): 762 s on 16 vCPUs (AMD EPYC).", "r²SCAN+rVV10 single point on a slab in our DFT code, with a search for lower electronic states, 2 runs (84 to 91 atoms): 172 to 215 s each on 16 vCPUs (AMD EPYC).", "optB88-vdW single point on a slab in our DFT code, with a search for lower electronic states, 2 runs (84 to 91 atoms): 64 to 109 s each on 16 vCPUs (Intel Xeon).", "RPBE single point on a slab in our DFT code, with a search for lower electronic states, 2 runs (84 to 91 atoms): 39 to 51 s each on 16 vCPUs (AMD EPYC).", "rev-vdW-DF2 force constants of an adsorbate by finite differences in our DFT code, 2 runs (91 atoms): 363 to 469 s each on 16 vCPUs (AMD EPYC)."]}